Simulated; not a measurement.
{"formula": "Pd8Cu", "space_group": "I4/mmm", "property": "a calculation that gave no result", "of": {"calculation": "the spins' linear response", "settings": {"transition": "Curie", "functional": "r2SCAN"}}, "method": {"name": "the spins' linear response, for the crystal as relaxed in r²SCAN", "program": "dft"}, "caution": "The crystal's structure or ground state is in some doubt; see the notes after the results.", "structure": {"cell": {"a": 8.233, "c": 3.872}, "sites": [["Pd", "8h", 0.3369, 0.3369, 0], ["Pd", "8i", 0.3298, 0, 0], ["Cu", "2a", 0, 0, 0]], "relaxed_in": "r²SCAN", "starting_structure": "a calculated one from the Alexandria database"}, "ground_state": {"method": "r²SCAN", "program": "dft", "energy_above_hull_meV_per_atom": 2, "magnetic_order": "ferromagnetic", "kind_of_order_is_decided_in_this_method": false}, "notes_on_the_results": {"notes": ["The calculation in r²SCAN gave no ordering temperature. On the response's finer mesh some of its spins lose over half of their moment, which makes it another magnetic state, so there are no values.", "The remaining notes are on the crystal's structure and ground state.", "The magnetic order is undecided, since the lowest states are too close to rank with confidence. DFT often gives a metal weak moments that the real one lacks, so this one's may not be real."]}, "run_times": {"this_calculation": ["r²SCAN single point (9 atoms, 160 k-points, spin-polarised, light settings): 12 s on 4 vCPUs (AMD EPYC).", "r²SCAN single point with exchange couplings (9 atoms, 648 k-points, spin-polarised): 36 min on 16 vCPUs (AMD EPYC).", "Together these used 9.6 vCPU-hours."]}}